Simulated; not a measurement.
{"property": "migration barrier of a dopant or an impurity", "host": "InP", "host_structure": "zinc-blende", "guest": "N", "defect": "interstitial N", "charge": 0, "unpaired_electrons": 1, "choice_of_charge": "A rough first look in r²SCAN tried the charges +3, +1, 0 and −1. This one was taken as the lowest of those over part of the gap. It needn't be the stable one at a given Fermi level.", "definition": "The highest point of the lowest path that was found on which the guest can travel without end in at least one direction, counted from the defect's lowest form (a form is a relaxed local minimum), at a fixed charge and spin. As for diffusion in equilibrium, the path needn't pass through that form, though a guest that starts there has to get out of it first. The guest may take a host atom's site while that atom stays beside it (within 3.3 Å for the lowest form, unless the path has a lower one, and about 4.7 Å on the way, or 0.3 Å more in the larger cell). It leaves out the energy to form the defect, and any trapping at others.", "method": "Plane-wave PAW DFT in our DFT code, on the host's r²SCAN lattice, with the supercell fixed and all atoms free. Forms were relaxed from many starts and joined by climbing-image elastic bands, in r²SCAN at 420 eV, in 64 sites with 2×2×2 k-points. The search then went on from its low forms and hops in 216 sites with one mean-value k-point. In all it took 86 relaxations and 59 bands in r²SCAN. r²SCAN's barrier is from single points on the deciding structures, at 520 eV with 2×2×2 k-points. HSE06's adds to each of those the change from r²SCAN to HSE06 in the 64-site cell, where both relaxed the forms and the bands. HSE06 had no search of its own. The number of unpaired electrons was held, and a path on which it changes could be lower. There is no zero-point, thermal, spin–orbit or added dispersion term.", "known_errors": "Against measured barriers of interstitials, r²SCAN missed 13 in covalent semiconductors, mostly silicon, by 0.11 eV on average (at worst 0.75 too low); 5 of H, Li and He in TiO₂, SnO₂ and In₂O₃ by 0.42 eV on average (at worst 1.15 too low); and 10 loosely measured ones, most in nitrides, by 0.43 eV on average (at worst 1.15 too low). HSE06 did about as well. None was of a halogen or in HfO₂, ZrO₂ or Al₂O₃, and a measured barrier can include trapping or be along a harder direction. The search can miss a lower form or path. A second one, with other random starts and twice the effort, moved 3 of 97 barriers by over 0.1 eV. VASP, on the same structures, came within 0.02 eV of 18 r²SCAN barriers of closed-shell defects in hosts with a gap, on average, and 0.11 at worst.", "doubts": ["Some of these results are doubtful; see the notes after them."], "migration_barrier_eV": {"r2SCAN": 1.39, "HSE06": 1.44}, "r2SCAN_barrier_is_for_travel": "in all three dimensions", "directions": {"about": "These are r²SCAN's as relaxed, and those by extent count from form A. Directions and planes are in the conventional cell, and stand for their equivalents, which together may span more dimensions than one path does. All but the lowest had a lighter search, and so are upper bounds.", "r2SCAN_barriers_by_extent_of_travel_eV": {"in all three dimensions": 1.46}}, "path": {"about": "Structures and energies here are r²SCAN's as relaxed, before the final single points, and energies count from form A. A letter stands for all of a form's copies by symmetry, and a hop may be taken either way. Up to five of the lowest forms are listed, with those on the path. Other atoms than those named may lie well off their sites.", "forms": {"A": {"r2SCAN_energy_eV": 0.0, "is": "N between the sites. Nearest to the guest are 1 P at 1.63 Å."}, "B": {"r2SCAN_energy_eV": 0.21, "is": "N between the sites. Nearest to the guest are 1 P at 1.61 Å and 1 In at 2.07 Å."}, "C": {"r2SCAN_energy_eV": 1.24, "is": "N between the sites. Nearest to the guest are 2 P at 1.68 to 1.74 Å."}, "D": {"r2SCAN_energy_eV": 1.28, "is": "N between the sites. Nearest to the guest are 2 P at 1.70 to 1.71 Å."}, "E": {"r2SCAN_energy_eV": 1.69, "is": "N on a site of P, with a displaced P atom 3.0 Å from it. Nearest to the guest are 4 In at 2.18 to 2.31 Å."}}, "hops": [{"hop": 1, "between": ["A", "A"], "largest_moves": "N by 2.7 Å", "r2SCAN_energies_along_it_eV": [-0.01, 0.19, 0.28, 1.09, 1.21, 1.46, 1.26, 1.11, 0.32, 0.22, 0.0], "is_the_highest": true, "its_moments_or_occupations_change_on_the_way": true}, {"hop": 2, "between": ["A", "A"], "largest_moves": "N by 1.5 Å", "r2SCAN_energies_along_it_eV": [-0.01, 0.14, 0.21, 0.23, 0.1, 0.0]}], "a_sequence_of_hops_that_repeats": [1, 2], "at_the_highest_saddle": "Nearest to the guest are 2 P at 1.74 to 1.75 Å and 1 In at 2.08 Å."}, "r2SCAN_as_relaxed_by_sites_in_the_supercell_eV": {"64": 1.39, "216": 1.46, "64, for the larger cell's form and saddle": 1.39}, "structures": {"about": "The cells are the host's r²SCAN ones. The atoms are those within 4.5 Å of the guest, in Å from it, as r²SCAN relaxed them. The saddle needn't lie beside the lowest form.", "space_group": "F-43m (216)", "conventional_cell_ang": [[5.907, 0.0, 0.0], [0.0, 5.907, 0.0], [0.0, 0.0, 5.907]], "supercell_ang": [[0.0, -17.722, 0.0], [-17.722, 0.0, 0.0], [0.0, 0.0, -17.722]], "lowest_form": ["N 0.00 0.00 0.00", "P 1.62 0.03 -0.01", "In -0.70 -1.42 1.44", "In -0.70 1.44 -1.42", "In 2.75 -1.58 -1.59", "In 2.74 1.61 1.60", "P -1.99 -3.01 -0.03", "P -1.99 -0.03 -3.01", "P -1.99 0.06 3.03", "P -1.99 3.03 0.05", "In -3.43 -1.49 -1.50", "In -3.43 1.52 1.51", "P 1.01 -2.82 2.84", "P 1.01 2.84 -2.82", "P 1.07 -2.94 -2.94", "P 1.07 2.97 2.96"], "highest_saddle": ["N 0.00 0.00 0.00", "P -1.18 -0.50 -1.18", "P 1.18 -0.50 1.18", "In 0.00 2.08 0.00", "In -0.02 -1.87 2.96", "In 2.96 -1.87 -0.03", "In -2.97 -1.87 0.01", "In 0.01 -1.87 -2.97", "P -1.63 2.90 1.62", "P 1.62 2.90 -1.63", "P -1.51 -3.36 1.50", "P 1.50 -3.36 -1.51", "In 2.76 1.06 2.76", "In -2.77 1.04 -2.77", "In -2.96 1.11 2.95", "In 2.95 1.11 -2.96"]}, "notes_on_the_results": {"doubts": ["In r²SCAN, at the highest saddle, a mostly filled level lies 0.20 eV above the host's conduction edge, so with that method's gap the defect may not hold this charge there."]}, "warnings_in_any_run_including_those_set_aside": {"cutoff_below_recommended": "The cutoff of 420 eV is below the recommended 500 eV.", "lost_moment": "An atom or the cell lost its initial magnetic moment.", "changed_spin": "The magnetic moment of an atom or the cell changed by 0.3 Bohr magnetons between two SCF runs.", "neb_electronic_states": "The barrier may be based on energies from two different electronic states.", "neb_end_point": "The last end point has a residual force of 0.0572 eV/Å, so the barrier from this end point is underestimated.", "barrier_in_doubt": "Irregular forces or failed SCFs left it unclear whether the highest-energy image is a first-order saddle point."}, "run_times": ["a first look at one charge, with several r²SCAN relaxations side by side, in our DFT code (65 atoms): 1,470 s on 16 vCPUs (AMD EPYC).", "a stretch of the search, which is many r²SCAN relaxations and elastic bands, in our DFT code, 10 runs (65 atoms): 435 to 7,252 s each on 16 vCPUs (AMD EPYC).", "r²SCAN single point, in our DFT code, 2 runs (65 atoms): 48 to 55 s each on 16 vCPUs (AMD EPYC).", "a stretch of the search, which is many r²SCAN relaxations and elastic bands, in our DFT code (217 atoms): 6,582 s on 32 vCPUs (AMD EPYC).", "r²SCAN single point, at the higher cutoff and on the finer mesh, in our DFT code, 2 runs (217 atoms): 369 to 531 s each on 32 vCPUs (AMD EPYC).", "relaxations in r²SCAN and then in HSE06, in our DFT code (65 atoms): 953 s on 16 vCPUs (AMD EPYC).", "elastic bands in r²SCAN and then in HSE06, with their ends' relaxations, in our DFT code, 2 runs (65 atoms): 1,933 to 3,109 s each on 32 vCPUs (AMD EPYC).", "HSE06 single point, in our DFT code (65 atoms): 433 s on 16 vCPUs (AMD EPYC)."]}